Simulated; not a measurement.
{"formula": "ScTe5", "space_group": "Cm", "property": "one free layer's structure and bands, and the energy to peel it off the crystal", "method": {"name": "r²SCAN+rVV10", "program": "dft", "known_error": "In our tests its exfoliation energies lay within the wide scatter of measurements for three crystals and 35% under the one measurement for a fourth, and of gapless layers only graphene has been compared, whose work function it put 0.3 eV too low."}, "notes": ["The layer is polar, so its work functions are for its lower face and then its upper one, by the heights in its structure.", "The layer's values leave out spin–orbit coupling.", "The shortest contact between the crystal's layers is Te–Te.", "The layer was relaxed with about 14 Å of vacuum between its images, keeping its symmetry, and wasn't tested for distortions or unstable vibrations. Its cell is converged to about 0.3% by its stress, with any steps made between relaxations in fixed cells.", "The space group and the ground state are the bulk crystal's, as are the sizes of the errors in the later notes, though their warnings about the method hold for the layer too."], "values": {"exfoliation_energy_meV_per_Å2": 26.7, "exfoliation_energy_meV_per_atom": 95, "layer_band_gap_eV": 0.0, "layer_states_at_fermi_level_per_eV_per_atom": 0.22, "layer_work_function_eV": [5.13, 4.2], "layer_step_in_vacuum_level_eV": 0.92, "layer_magnetic_order": "none", "layer_thickness_between_outermost_nuclei_Å": 5.58, "layer_strain_when_freed_percent": {"least": -0.5, "greatest": 0.6}, "layer_spacing_in_the_crystal_Å": 8.51, "shortest_contact_between_layers_Å": 3.75}, "structure": {"free_layer": {"layer_group_in_its_standard_setting": "cm11", "cell": {"a": 3.809, "b": 5.927, "gamma": 108.74}, "columns": ["element", "x", "y", "height_Å"], "atoms": [["Sc", 0.9984, 0.9969, -0.363], ["Te", 0.159, 0.318, -2.792], ["Te", 0.417, 0.8341, -2.475], ["Te", 0.7009, 0.4017, 0.017], ["Te", 0.4232, 0.8465, 1.879], ["Te", 0.652, 0.304, 2.792]], "relaxed_in": "r²SCAN+rVV10"}, "bulk_crystal": {"cell": {"a": 11.163, "b": 3.827, "c": 8.645, "beta": 100.34}, "sites": [["Sc", "2a", 0, 0, 0], ["Te", "2a", 0.1186, 0, 0.7077], ["Te", "2a", 0.3823, 0, 0.7503], ["Te", "2a", 0.4609, 0, 0.26], ["Te", "2a", 0.7055, 0, 0.3718], ["Te", "2a", 0.7103, 0, 0.0461]], "relaxed_in": "r²SCAN+rVV10", "starting_structure": "a calculated one from the Alexandria database"}}, "ground_state": {"method": "r²SCAN+rVV10", "program": "dft", "energy_above_hull_meV_per_atom": 100, "magnetic_order": "none"}, "notes_on_the_results": {"notes": ["The remaining notes are on the crystal's structure and ground state.", "Another structure of this formula, one from Alexandria in space group Cmcm, lies 40 meV per atom below the crystal."]}, "run_times": {"this_property": ["r²SCAN+rVV10 single point, 12 runs (6 atoms): from 11 s (225 k-points, cell with vacuum) to 72 s (1,800 k-points) on 16 vCPUs (AMD EPYC), summing to 7.3 min.", "r²SCAN+rVV10 relaxation in a fixed cell, 4 runs (6 atoms, 225 k-points, cell with vacuum): from 19 s (5 steps) to 23 s (6 steps) on 16 vCPUs (AMD EPYC), summing to 85 s.", "r²SCAN+rVV10 single point with band energies (6 atoms, 225 k-points, bands at 177 k-points, cell with vacuum): 19 s on 16 vCPUs (AMD EPYC).", "Together these used 2.4 vCPU-hours."]}}